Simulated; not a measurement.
{"formula": "Cs2NiFe(CN)6", "space_group": "Fm-3m", "property": "magnetic ordering temperature, exchange couplings and magnons", "method": {"name": "r²SCAN fit to collinear orders' energies, with a classical Monte Carlo", "program": "The DFT code and UppASD 6.0.2", "known_error": "On insulators in our tests, it came within a quarter of the measured ordering temperature for 8 of 17, and was mostly too high."}, "notes": ["These values belong to the calculated collinear order, which may well not be the real one, and another order would have others.", "The couplings are from the energies of collinear orders, with the relaxed crystal held. 4 runs were made, in cells of up to 32 atoms. The k-meshes have 25 to 36 points.", "The Curie–Weiss temperature is much rougher than an ordering temperature, and can have the wrong sign where couplings compete.", "With the same couplings, quantum spins S would have mean-field and Curie–Weiss temperatures (S + 1)/S times as large as these classical ones.", "For Cr, Mn, Fe and Ni, r²SCAN's couplings are about 1.2 to 2.2 times too strong (judging by Alaei et al., arXiv:2504.15764). Classical spins order too low, which partly hides that in the temperature.", "The remaining notes are on the crystal's structure and ground state.", "r²SCAN can choose the wrong magnetic order, or give one to a crystal that really has none."], "caution": "Some of these results are doubtful; see the notes after them.", "structure": {"cell": {"a": 10.213}, "sites": [["Cs", "8c", 0.25, 0.25, 0.25], ["Ni", "4a", 0, 0, 0], ["Fe", "4b", 0.5, 0.5, 0.5], ["C", "24e", 0.3157, 0, 0], ["N", "24e", 0.2013, 0, 0]], "relaxed_in": "r²SCAN", "starting_structure": "a calculated one from the Materials Project"}, "values": {"curie_temperature_K": null}, "ground_state": {"method": "r²SCAN", "program": "dft", "energy_above_hull_meV_per_atom": 12, "magnetic_order": "ferromagnetic", "kind_of_order_is_decided_in_this_method": false}, "notes_on_the_results": {"notes": ["The fit is too poor for any of the figures below to be given as a value. Such a misfit comes from couplings of more than two spins, from orbitals that are filled differently in different orders, or from longer couplings than could be fitted.", "They are fitted to E = −Σ J e·e over pairs of unit vectors, so a positive J favours parallel spins. There is 1 coupling, out to 7.2 Å, which takes in those of longer bonds. The fit misses the energies by 0.21 meV per spin, where those energies span 0.41 meV per spin. The spins are Ni 2.0 μB, by the orders' net moments.", "The chief couplings in meV, each with the first atom's number of such neighbours: Ni–Ni +0.03 (12 at 7.22 Å).", "All of one atom's couplings add up to: Ni +0.35 meV.", "In the model this order is stable against every small turn, so no spiral, canting or other order lies lower.", "In a classical Monte Carlo (UppASD) it orders at 1.1 K, against 1.4 K in mean field. The Curie–Weiss temperature is +1.4 K.", "Magnons, by UppASD's linear spin-wave theory without anisotropy: their band is 0.47 meV wide, and the stiffness D of ħω = Dq² is 3.1 meV Å². That is an exchange stiffness A of 0.01 pJ/m.", "The remaining notes are on the crystal's structure and ground state.", "The magnetic order is undecided, since the lowest states are too close to rank with confidence. The spins lie 7.2 Å or more apart and hardly couple, so they would be paramagnetic at all but the lowest temperatures.", "The gap depends on the order: in r²SCAN and on the same k-points, another state, with opposed spins and no net moment, has a gap that is 0.09 eV wider.", "Without a U, the gap in r²SCAN of a compound with moments on an open d shell can be several times too narrow."]}, "run_times": {"this_property": ["r²SCAN single point, 2 runs (32 atoms, 36 k-points, spin-polarised): 10 to 16 s each on 16 vCPUs (AMD EPYC).", "r²SCAN single point, 2 runs (32 atoms, 25 k-points, spin-polarised): 24 to 28 s each on 4 vCPUs (AMD EPYC).", "UppASD, classical Heisenberg Monte Carlo temperature scan with the model's ground state and spin waves (1 spin and 6 couplings per cell, supercells of some thousands of spins): 15 s on 16 vCPUs (Intel Xeon).", "Together these used 14 vCPU-minutes."]}}